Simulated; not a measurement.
{"formula": "CdZn2(PO4)2", "space_group": "P-1", "property": "Bader charges", "method": {"name": "r²SCAN, with Bader's analysis of the density", "program": "our DFT code", "known_error": "In our tests on over 100 crystals, our DFT code's and VASP's mean charges of an element differed by 0.01 e in the median, and by about 0.3 e at most, in perchlorates, where our DFT code's match a calculation with all the electrons."}, "notes": ["A Bader charge is not an oxidation state: in a salt it's usually smaller, and in an alloy it also counts how the atoms share the space.", "Our own script averages the atoms' charges, and gives any maximum of the density on a bond between two like atoms of a non-metal or metalloid to those atoms.", "The remaining notes are on the crystal's structure and ground state.", "The gap in r²SCAN is typically 20 to 30% too narrow, by our tests."], "structure": {"cell": {"a": 5.15, "b": 5.221, "c": 6.483, "alpha": 74.93, "beta": 86.01, "gamma": 65.24}, "sites": [["Cd", "1a", 0, 0, 0], ["Zn", "2i", 0.2945, 0.2438, 0.3127], ["P", "2i", 0.3447, 0.3798, 0.7732], ["O", "2i", 0.1165, 0.6867, 0.6783], ["O", "2i", 0.2565, 0.244, 0.9921], ["O", "2i", 0.3657, 0.6048, 0.2007], ["O", "2i", 0.3844, 0.1699, 0.6302]], "relaxed_in": "r²SCAN", "starting_structure": "a calculated one from the Open Quantum Materials Database"}, "values": {"mean_charges_e": {"Cd": 1.42, "Zn": 1.43, "P": 3.87, "O": -1.5}, "mean_basin_volumes_Å3": {"Cd": 15.7, "Zn": 9.8, "P": 2.8, "O": 14.0}}, "ground_state": {"method": "r²SCAN", "program": "our DFT code", "energy_above_hull_meV_per_atom": 8, "magnetic_order": "none"}, "run_times": {"this_property": ["Our DFT code, r²SCAN single point with Bader charges (13 atoms, 245 k-points): 14 s on 16 vCPUs (Intel Xeon)."]}}